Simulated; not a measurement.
{"formula": "Y4GeBi2Se", "space_group": "P2/m", "property": "orbital make-up of the electronic states", "method": {"name": "r²SCAN+rVV10, with Löwdin's projections of the states", "program": "our DFT code", "known_error": "In our tests on 61 crystals, our DFT code and VASP agreed within 0.05 eV on a centre and 1 point on a share nine times in ten, but another choice of orbitals often changes a share by 10 to 60% of itself, and typically moves a centre by 0.1 eV, or by 0.3 for an early metal's d and 0.7 for a metal's p."}, "notes": ["Our DFT code projects the states on free atoms' orbitals, made orthogonal by Löwdin's method, and our own script averages over energy, so counts and shares are approximate.", "A shell's centre is the mean energy of the middle 80% of its filled states, over all its element's atoms, and its marks are the means around their 10% and 90% points. Its count includes its share of the bonds, so a formally empty shell has one too.", "Energies are from the Fermi level, and states are counted down to −17 eV. A shell may have gaps between its marks, so its centre is a mean and needn't be a level. Weight in a distant band can pull a mark far out, and the centre too.", "Densities of states are of both spins, and are converged to about 5%, except beside narrow peaks and in dips. Those at the Fermi level are averaged over about 0.1 eV, so beside a steep edge they take in its tail.", "The rest of the states lies in shells that aren't named, such as most elements' outer s, or in no orbital, as between the atoms. Most metals' empty p shells aren't projected on, so their neighbours' counts and shares take in part of that weight.", "The d shell of Y is wide enough to take in part of the neighbours' states, so its weight in the filled states and at the Fermi level can be too high.", "These states are calculated without spin–orbit coupling, which would split Bi 6p and Se 4p."], "values": {"filled_shells": {"Y 4d": {"electrons_per_atom": 2.0, "centre_eV": null, "lower_mark_eV": null, "upper_mark_eV": -0.8}, "Ge 4s": {"electrons_per_atom": 1.4, "centre_eV": -8.0, "lower_mark_eV": -8.2, "upper_mark_eV": -7.0}, "Ge 4p": {"electrons_per_atom": 3.3, "centre_eV": -1.58, "lower_mark_eV": -3.1, "upper_mark_eV": -0.7}, "Bi 6s": {"electrons_per_atom": 1.6, "centre_eV": -10.79, "lower_mark_eV": -11.2, "upper_mark_eV": -10.1}, "Bi 6p": {"electrons_per_atom": 3.8, "centre_eV": -2.2, "lower_mark_eV": -3.6, "upper_mark_eV": -0.9}, "Se 4p": {"electrons_per_atom": 4.7, "centre_eV": -4.44, "lower_mark_eV": -5.0, "upper_mark_eV": -3.0}}, "states_at_the_fermi_level_per_eV_per_atom": 0.14, "mean_states_per_eV_per_atom_in_ranges_from_the_fermi_level": {"−1.5 to 0 eV": 0.54, "−0.3 to 0 eV": 0.15, "0 to 0.3 eV": 0.15, "0 to 1.5 eV": 0.32}, "shares_at_the_fermi_level_percent": {"Y 4d": 58, "Bi 6p": 22, "Ge 4p": 14, "Se 4p": 2, "the rest": 3}, "states_at_the_fermi_level_per_eV_per_atom_of_its_element": {"Y 4d": 0.17, "Ge 4s": 0.001, "Ge 4p": 0.16, "Bi 6s": 0.001, "Bi 6p": 0.13, "Se 4p": 0.027}}, "structure": {"cell": {"a": 7.381, "b": 4.275, "c": 7.46, "beta": 109.18}, "sites": [["Y", "2m", 0.2463, 0, 0.7671], ["Y", "2n", 0.2372, 0.5, 0.2286], ["Ge", "1a", 0, 0, 0], ["Bi", "1f", 0, 0.5, 0.5], ["Bi", "1g", 0.5, 0, 0.5], ["Se", "1e", 0.5, 0.5, 0]], "relaxed_in": "r²SCAN+rVV10", "starting_structure": "a calculated one from the Alexandria database"}, "ground_state": {"method": "r²SCAN+rVV10", "program": "our DFT code", "energy_above_hull_meV_per_atom": 43, "magnetic_order": "none"}, "notes_on_the_results": {"notes": ["Part of Y 4d lies far down, among the s bands, which pull its lower mark down to −8.0 eV, and can pull its centre too, which comes out at −2.52 eV, so neither is given as a value.", "Within 1.5 eV of the Fermi level the density of states, per eV and atom and averaged over about 0.1 eV, is highest (1.09) at the lower end of that range. Within 1.5 eV of the Fermi level it is lowest (0.13) at −0.05 eV."]}, "run_times": {"this_property": ["Our DFT code, r²SCAN+rVV10 single point with density of states (8 atoms, 200 k-points, 1,500-point k-mesh for the density of states): 44 s on 16 vCPUs (AMD EPYC)."]}}